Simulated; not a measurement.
{"formula": "Y5IrCu4", "space_group": "P4/mmm", "property": "optical response and colour of a metal", "method": {"name": "r²SCAN", "program": "dft", "known_error": "In our tests on 21 metals, its reflectance near 633 nm missed the measured one by 4 percentage points in the median, but by 19 to 28 in copper, TiN and AuAl₂, and in an earlier test by 38 in VN."}, "notes": ["The spectrum is that of independent particles, without local fields or spin–orbit coupling. The free electrons' damping isn't calculated, but taken as 0.1 eV. The transitions between bands are smeared by 0.1 eV, and their lifetimes, which would smooth peaks and dips, are left out.", "A reflectance is a flat surface's at normal incidence, and the colour is that of its mirror reflection in daylight. They and ε are means over polarisations. The film is free-standing and has that mean ε, and the sunlight is AM1.5G. The sphere is far smaller than the wavelength, and a value for a range is a mean over photon energy.", "r²SCAN puts the filled d bands of Cu too high, so any transitions from them begin too low, in a true metal by some tenths of an eV.", "The lowest plasmon is taken as the first energy at which ε₁ rises through zero with an ε₂ under 2, or under 5 if that zero is sharp. The strongest peak of energy loss can lie far higher. Over 8 eV ε₁ often grazes zero, so the plasmon can be many eV wide, and another zero could have counted. Its energy hasn't been tested against measurement."], "structure": {"cell": {"a": 3.456, "c": 17.303}, "sites": [["Y", "1a", 0, 0, 0], ["Y", "2g", 0, 0, 0.2009], ["Y", "2g", 0, 0, 0.4038], ["Ir", "1d", 0.5, 0.5, 0.5], ["Cu", "2h", 0.5, 0.5, 0.0991], ["Cu", "2h", 0.5, 0.5, 0.3002]], "relaxed_in": "r²SCAN", "starting_structure": "a calculated one from the Alexandria database"}, "values": {"unscreened_plasma_energy_of_free_electrons_eV": 4.52, "least_unscreened_plasma_energy_over_polarisations_eV": 3.81, "polarisation_of_plasmon_and_onset": "across c", "lowest_plasmon_eV": 12.08, "interband_onset_eV": null, "reflectance_percent": {"450 nm": 36, "550 nm": 38, "633 nm": 48, "650 nm": 51}, "permittivity_at_633_nm": {"ε1": -2.6, "ε2": 7.5}, "interband_ε2": {"0.5 eV": 82, "0.75 eV": 42, "1 eV": 21, "1.25 eV": 12, "1.5 eV": 8.3, "2 eV": 7.2, "3 eV": 7.3, "5 eV": 9.5}, "plasmonic_quality_−ε1/ε2_at_633_nm": 0.35, "colour_CIELAB": {"L*": 69, "a*": 4, "b*": 4, "C*": 6}, "sunlight_absorbed_by_an_opaque_piece_percent": 39, "daylight_through_a_10_nm_film_percent": 47, "width_of_hyperbolic_range_eV": 0.0, "absorption_of_a_small_sphere_in_water_um2_per_um3": {"400 to 700 nm": 27, "700 to 1350 nm": 7.4}, "mean_interband_ε2_from_800_to_2500_nm": 28}, "ground_state": {"method": "r²SCAN", "program": "dft", "energy_above_hull_meV_per_atom": 46, "magnetic_order": "none"}, "notes_on_the_results": {"notes": ["The free electrons' plasma energy is 4.52 eV (4.8 across c and 3.8 along c). The plasmon is given for light polarised across c, where the crystal conducts best. That polarisation's ε₁ first rises through zero at 2.14 eV, but with an ε₂ of 6.6 that is too damped to count as a plasmon. The lowest zero that is sharp, or has little loss, is the plasmon at 12.08 eV.", "Up to 8 eV, the mean ε₂ of the transitions between bands has a local peak of 11 at 4.4 eV. For light polarised across c, the ε₂ of the transitions between bands is already over 1 at 0.3 eV, the lowest energy that is looked at, so no onset is given. A clear window, in which it stays under 1 just above the plasmon, is looked for only where the plasmon lies under 5 eV.", "Between 0.5 and 5 eV, a small sphere of it in water absorbs with its most prominent peak at 1.95 eV, where its cross-section for each volume is 31 μm² per μm³ and ε is −3.1 + 5.6i for the polarisation that absorbs most. By 5 eV that cross-section has risen further, to 54. The sphere's plasmon needs ε₁ near −3.5 and a small ε₂.", "From 2.15 eV to 2.45 eV, ε₁ is negative for one polarisation and positive for another. But to count as hyperbolic it has to be larger in size than ε₂ in both, and no such range is 0.05 eV wide. Within that stretch it comes nearest at 2.27 eV, where ε is 0.74 + 7.7i across c and −0.89 + 8.8i along c."]}, "run_times": {"this_property": ["r²SCAN single point with independent-particle optics (10 atoms, 324 k-points, 162-point k-mesh for the optics, 168 bands, k·p interpolation between the k-points): 68 s on 4 vCPUs (AMD EPYC)."]}}